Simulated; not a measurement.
{"formula": "Cr3Pt5", "space_group": "Cmmm", "property": "relaxed structure and formation energy", "method": {"name": "r²SCAN", "program": "our DFT code", "known_error": "On magnetic metals in our tests, it missed measured formation enthalpies by 0.08 eV per atom and volumes by 2% on average. Its competing phases and elements may have used any of our builds. Put on one zero, their energies agreed within 0.13 meV per atom in nine of ten, but about one magnetic run in fifty ended in another state."}, "notes": ["A learned potential took the relaxation's first steps, and DFT finished it. No distortion of lower symmetry was looked for, except any that an order of spins or orbitals brings, so the crystal may be unstable against one.", "In our tests the cohesive energies of 22 transition metals missed by 0.4 eV per atom on average, and a compound carries its elements' errors in proportion.", "The states at the Fermi level are averaged over about 0.1 eV.", "A label such as Cr1 counts that element's sites, in the structure's order.", "The formation energy is relative to antiferromagnetic bcc Cr and fcc Pt.", "Our list of phases has no other structure of this formula, so none was compared.", "r²SCAN puts the magnetic metals Cr, Fe and Co too low in energy beside many of their compounds, so one that has been made can seem unstable, most of all where that element is among its competing phases. In our tests, the formation energies of CoSb, Co₂P, Zr₂Co, HfCo₂, FeGe, FeSi and Cr₃Si lay about 0.1 to 0.2 eV per atom above measured ones, but those of Pt's alloys with Cr or Fe (CrPt₃, FePt, FePt₃ and Fe₃Pt) lay about as far below.", "r²SCAN can give a metal moments that are too large, or that the real one lacks, and can choose the wrong order.", "r²SCAN's large moments on Cr made several metals' volumes over 5% too large in our tests."], "values": {"formation_energy_eV_per_atom": -0.402, "energy_above_hull_meV_per_atom": 27, "cohesive_energy_eV_per_atom": 5.26, "band_gap_eV": 0.0, "states_at_fermi_level_per_eV_per_atom": 0.85, "unenhanced_sommerfeld_coefficient_mJ_per_K2_per_mol_of_atoms": 2.0, "density_g_per_cm3": 16.1, "volume_Å3_per_atom": 14.59, "magnetic_order": "ferrimagnetic", "kind_of_order_is_decided_in_this_method": true, "net_moment_μB_per_formula_unit": 3.18, "formation_energy_with_spin_orbit_eV_per_atom": -0.39, "band_gap_with_spin_orbit_eV": 0.0, "states_at_fermi_level_with_spin_orbit_per_eV_per_atom": 0.85, "dimensions_of_bonding": 3, "is_polar": false, "nearest_neighbours_Å": {"Cr–Pt": 2.69}, "neighbours": {"Cr1": "8 Pt (4 at 2.69 and 4 at 2.73 Å) and 4 Cr at 2.78 Å [cuboctahedron]", "Cr2": "10 Pt at 2.71 to 2.76 Å and 2 Cr at 2.78 Å [cuboctahedron]", "Pt1": "4 Cr at 2.73 Å and 8 Pt (4 at 2.73 and 4 at 2.80 Å) [cuboctahedron]", "Pt2": "6 Cr (2 at 2.73 and 4 at 2.74 Å) and 6 Pt (2 at 2.73 and 4 at 2.75 Å) [cuboctahedron]", "Pt3": "6 Cr (2 at 2.69, 2 at 2.71 and 2 at 2.76 Å) and 6 Pt (4 at 2.75 and 2 at 2.80 Å) [cuboctahedron]"}, "lowest_mixture_of_other_formulas": [{"formula": "CrPt2", "space_group": "I4/mmm", "share_of_atoms": 0.75, "formation_energy_eV_per_atom": -0.413, "structure_is_from": "our own calculations"}, {"formula": "CrPt", "space_group": "P4/mmm", "share_of_atoms": 0.25, "formation_energy_eV_per_atom": -0.477, "structure_is_from": "the Materials Project"}], "energy_above_that_mixture_meV_per_atom": 27}, "structure": {"cell": {"a": 7.766, "b": 7.704, "c": 3.902}, "sites": [["Cr", "2a", 0, 0, 0], ["Cr", "4h", 0.2548, 0, 0.5], ["Pt", "2b", 0.5, 0, 0], ["Pt", "4e", 0.25, 0.25, 0], ["Pt", "4j", 0, 0.2399, 0.5]], "relaxed_in": "r²SCAN", "before_relaxation": {"source": "a calculated one from the Alexandria database", "space_group": "Cmmm", "cell": {"a": 7.785, "b": 7.788, "c": 3.871}, "sites": [["Cr", "2a", 0, 0, 0], ["Cr", "4h", 0.2522, 0, 0.5], ["Pt", "2b", 0.5, 0, 0], ["Pt", "4e", 0.25, 0.25, 0], ["Pt", "4j", 0, 0.2379, 0.5]]}}, "notes_on_the_results": {"notes": ["The values with spin–orbit coupling rest on a further run, with no atom moved and the spins started along c. All the others leave it out. In our tests on six compounds, our DFT code and VASP differed by 0.01 eV per atom on average in the coupling's effect on the formation energy. The coupling's change in the states at the Fermi level is only rough, above all near a band's edge, since its tetrahedra aren't corrected for the bands' curvature.", "The hull is built from a list of measured and predicted phases of these elements, in the same method. Most of those were relaxed by a learned potential and then loosely by DFT, which in a few left the potential's cell as it was. Where a further search of such a phase's structure and magnetic order ended lower and lowers the hull, that result counts.", "The relaxed crystal is itself among the listed phases, one from Alexandria."]}, "run_times": {"relaxation_and_ground_state": ["The learned potential PET-OMat, first guess at the structure, which DFT may not use (8 atoms): 13 s on 4 vCPUs (Intel Xeon).", "Our DFT code, r²SCAN single point, 6 runs (8 atoms, spin-polarised): from 12 s (72 k-points) to 24 s (360 k-points, light settings) on 4 vCPUs (AMD EPYC), summing to 2.0 min.", "Our DFT code, r²SCAN single point, 12 runs (spin-polarised): from 12 s (16 atoms, 180 k-points, light settings) to 33 s (16 atoms, 192 k-points, light settings) on 16 vCPUs, summing to 3.9 min.", "Our DFT code, r²SCAN relaxation, 6 runs (spin-polarised): from 10 s (8 atoms, 300 k-points, 7 steps) to 32 s (16 atoms, 192 k-points, 7 steps) on 16 vCPUs (AMD EPYC), summing to 1.9 min.", "Our DFT code, r²SCAN single point with band energies (8 atoms, 800 k-points, bands at 283 k-points, spin-polarised): 20 s on 16 vCPUs (AMD EPYC).", "Our DFT code, r²SCAN single point with density of states (8 atoms, 192 k-points, 1,536-point k-mesh for the density of states, spin-polarised): 15 s on 16 vCPUs (AMD EPYC).", "Our DFT code, r²SCAN+SOC single point with density of states (8 atoms, 192 k-points, 1,536-point k-mesh for the density of states): 2.0 min on 16 vCPUs (AMD EPYC).", "Together these used 2.4 vCPU-hours."]}}